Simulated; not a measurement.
{"formula": "Ba2HfSe3S", "space_group": "Immm", "property": "orbital make-up of the electronic states", "method": {"name": "r²SCAN+rVV10, with Löwdin's projections of the states", "program": "our DFT code", "known_error": "In our tests on 61 crystals, our DFT code and VASP agreed within 0.05 eV on a centre and 1 point on a share nine times in ten, but another choice of orbitals often changes a share by 10 to 60% of itself, and typically moves a centre by 0.1 eV, or by 0.3 for an early metal's d and 0.7 for a metal's p."}, "notes": ["Our DFT code projects the states on free atoms' orbitals, made orthogonal by Löwdin's method, and our own script averages over energy, so counts and shares are approximate.", "A shell's centre is the mean energy of the middle 80% of its filled states, over all its element's atoms, and its marks are the means around their 10% and 90% points. Its count includes its share of the bonds, so a formally empty shell has one too.", "Energies are from the valence-band top, and states are counted down to −17 eV. A shell may have gaps between its marks, so its centre is a mean and needn't be a level. Weight in a distant band can pull a mark far out, and the centre too.", "The shares of the highest filled and the lowest empty state are means over any states that are degenerate with them. Those within 0.3 eV can differ, since a flatter band nearby can outweigh that state.", "The rest of the states lies in shells that aren't named, such as most elements' outer s, or in no orbital, as between the atoms. Most metals' empty p shells aren't projected on, so their neighbours' counts and shares take in part of that weight.", "The empty d shell of Ba is projected on for the shares, and not for the counts.", "The d shell of Ba is wide enough to take in part of the neighbours' states, so its weight in the filled states can be too high.", "These states are calculated without spin–orbit coupling, which would split Ba 5p, Hf 5d and Se 4p."], "caution": "The crystal's structure or ground state is in some doubt; see the notes after the results.", "values": {"filled_shells": {"Ba 5p": {"electrons_per_atom": 6.0, "centre_eV": -12.5, "lower_mark_eV": -13.0, "upper_mark_eV": -11.6}, "Hf 5d": {"electrons_per_atom": 2.8, "centre_eV": null, "lower_mark_eV": null, "upper_mark_eV": -1.6}, "Se 4p": {"electrons_per_atom": 5.1, "centre_eV": -1.62, "lower_mark_eV": -3.6, "upper_mark_eV": -0.4}, "S 3p": {"electrons_per_atom": 4.9, "centre_eV": -2.57, "lower_mark_eV": -4.4, "upper_mark_eV": -0.5}}, "shares_within_0.3_eV_of_the_valence_band_top_percent": {"Se 4p": 77, "S 3p": 14, "Ba 5d": 6, "Hf 5d": 1, "the rest": 2}, "shares_within_0.3_eV_of_the_conduction_band_bottom_percent": {"Hf 5d": 83, "Ba 5d": 7, "S 3p": 3, "Se 4p": 3, "the rest": 4}, "shares_of_the_highest_filled_state_percent": {"Se 4p": 86, "S 3p": 10, "Ba 5d": 3, "the rest": 1}, "shares_of_the_lowest_empty_state_percent": {"Hf 5d": 88, "Ba 5d": 8, "the rest": 4}}, "structure": {"cell": {"a": 4.93, "b": 5.135, "c": 16.386}, "sites": [["Ba", "4i", 0, 0, 0.3592], ["Hf", "2a", 0, 0, 0], ["Se", "2d", 0.5, 0, 0.5], ["Se", "4i", 0, 0, 0.1641], ["S", "2b", 0, 0.5, 0.5]], "relaxed_in": "r²SCAN+rVV10", "starting_structure": "a calculated one from the Alexandria database"}, "ground_state": {"method": "r²SCAN+rVV10", "program": "our DFT code", "energy_above_hull_meV_per_atom": 24, "magnetic_order": "none"}, "notes_on_the_results": {"notes": ["Part of Hf 5d lies far down, among the s bands, which pull its lower mark down to −11.5 eV, and can pull its centre too, which comes out at −3.71 eV, so neither is given as a value.", "The highest energy at which Ba 5p holds most of the states is −12.41 eV, with no empty range between that and the next filled states.", "The remaining notes are on the crystal's structure and ground state.", "At its size, the gap in r²SCAN+rVV10 is typically 20 to 40% too narrow, by our tests, and can be under half the real one."]}, "run_times": {"this_property": ["Our DFT code, r²SCAN+rVV10 single point with density of states, 2 runs (7 atoms, 6×6×6 k-mesh, 12×12×12 k-mesh for the density of states): 27 to 28 s each on 16 vCPUs (AMD EPYC).", "Of these, the runs added for the analysis of the shells (methods run: r²SCAN+rVV10) used 7.5 vCPU-minutes.", "Of these, the runs added for the analysis of the band edges (methods run: r²SCAN+rVV10) used 7.2 vCPU-minutes.", "A calculation may also rest on runs that weren't added for it."]}}